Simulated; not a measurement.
{"formula": "CaMgB14", "space_group": "Imma", "property": "point defect", "of": {"defect": "Al on B's site", "site": ["B", "16j", 0.158, 0.0599, 0.8392]}, "method": {"name": "DD-RSH-CAM supercell at one k-point, with the atoms held where r²SCAN left them after a search in PBEsol, and corrected for its size", "program": "VASP 6.6.1, with our DFT code for the band gap and the permittivities, and pydefect 0.10.1 for the correction"}, "notes": ["An electron that might trap itself beside it wasn't sought. Only the nearest neighbours are listed, so longer bonds may be left out.", "The remaining notes are on the crystal's structure and ground state.", "The gap in r²SCAN is typically 20 to 30% too narrow, by our tests."], "structure": {"cell": {"a": 5.929, "b": 10.632, "c": 8.256}, "sites": [["Ca", "4e", 0, 0.25, 0.6395], ["Mg", "4c", 0.25, 0.25, 0.25], ["B", "8h", 0, 0.0829, 0.1716], ["B", "8h", 0, 0.1374, 0.3763], ["B", "8h", 0, 0.1654, 0.973], ["B", "16j", 0.158, 0.0599, 0.8392], ["B", "16j", 0.2482, 0.0772, 0.0455]], "relaxed_in": "r²SCAN", "starting_structure": "a calculated one from the Alexandria database"}, "values": {"host_band_gap_eV": 1.81, "stable_charges": [1, 0], "transition_levels": [{"charges": "+1/0", "above_valence_band_eV": 0.38, "below_conduction_band_eV": 1.43}]}, "ground_state": {"method": "r²SCAN", "program": "our DFT code", "energy_above_hull_meV_per_atom": 22, "magnetic_order": "none"}, "notes_on_the_results": {"notes": ["Charges from +2 to −2 were calculated, in a supercell of 128 atoms whose images lie 10.2 Å apart. There, at one mean-value k-point, away from Γ, VASP relaxed 17 defect structures with PBEsol, and then, with r²SCAN, the best at each charge that the defect held. A relaxation stops, often at its first step in the second functional, once it is predicted to gain under 4 meV more in the first or 8 meV in the second, and that gain is counted. One that runs out of steps may have up to 50 meV left. The size correction (after Kumagai and Oba) uses a static permittivity of 11.5 to 12.6 by axis. Of three sites it is on the one that is lowest at a charge of 0, by 0.56 and 1.19 eV in PBEsol. Its other charges were started only there, and on another site its levels may differ. Of the five sites that B has, only three were calculated.", "VASP then ran DD-RSH-CAM on two of the defect's structures and on the perfect cell, with the atoms held. Those are the states that were stable in r²SCAN or might become so, and the hybrid hasn't tested any other charge. The valence-band top is the perfect cell's highest level, moved by r²SCAN's step from its k-point to the true top, and the gap of 1.8 eV is DD-RSH-CAM's by our DFT code. DD-RSH-CAM's share of exact exchange falls from 100% at short range to 12% at long range, which is the inverse of the crystal's electronic permittivity, and is half way between at 0.3 Å.", "As the Fermi level rises through the gap, the defect's charge goes from +1 to 0. (+1/0) lies 0.38 eV above the valence-band top and 1.43 eV below the conduction-band bottom. No negative state was found to be stable in the gap.", "Counting from the valence-band top, the study from r²SCAN's energies, in HSE06's gap of 1.8 eV, has (+1/0) at 0.47 eV. That puts (+1/0) 1.30 eV below HSE06's conduction-band bottom.", "At a charge of 0, it has 6 B at 1.90 to 2.09 Å, where B had 6 B at 1.79 to 1.87 Å. At a charge of +1, with one unpaired electron and 40% of the atoms' spin on two B, it has 6 B at 1.90 to 2.11 Å, where B had 6 B at 1.79 to 1.87 Å."], "on_the_method": {"known_error": "This sort of defect wasn't checked systematically, but donors' levels deeper than 0.1 eV were 0.4 eV from measured ones on average, and anion vacancies' 0.2 eV."}}, "run_times": {"this_property": ["Our DFT code, r²SCAN DFPT permittivity and Born charges with their ground state (32 atoms, 72 k-points, further k-points of its own for the field's response): 28 s on 16 vCPUs (AMD EPYC).", "Our DFT code, RPA@r²SCAN dielectric matrix at one q-point with its ground state (32 atoms, 3 k-points, 1,086 empty bands, 150 eV screening cutoff): 16 s on 16 vCPUs (AMD EPYC).", "Our DFT code, DD-RSH-CAM single point (32 atoms, 75 k-points): 85 s on 16 vCPUs (Intel Xeon).", "Our DFT code, DD-RSH-CAM's screened stand-in single point with band energies (32 atoms, 75 k-points, bands at 5 k-points): 2.2 min on 16 vCPUs (AMD EPYC).", "Our DFT code, r²SCAN single point (32 atoms, 45 k-points): 6 s on 4 vCPUs (AMD EPYC).", "Our DFT code, HSE06 single point with band energies (32 atoms, 75 k-points, bands at 5 k-points): 2.4 min on 16 vCPUs (AMD EPYC).", "Our DFT code, r²SCAN single point with band energies (32 atoms, 75 k-points, bands at 4 k-points): 9 s on 4 vCPUs (AMD EPYC).", "Our DFT code, r²SCAN DFPT Γ-point phonons, permittivity and Born charges with their ground state (32 atoms, 72 k-points, further k-points of its own for the field's response): 73 s on 16 vCPUs (AMD EPYC).", "pydefect, finite-size charge corrections, 15 runs: 2 to 4 s each on 4 vCPUs (AMD EPYC), summing to 45 s.", "Its runs, timed or not, include those on the perfect crystal, and the semilocal search for the defect's structures."]}}